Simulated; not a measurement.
{"formula": "Ag2GaBSe4", "space_group": "I-4", "property": "Bader charges", "method": {"name": "r²SCAN, with Bader's analysis of the density", "program": "our DFT code", "known_error": "In our tests on over 100 crystals, our DFT code's and VASP's mean charges of an element differed by 0.01 e in the median, and by about 0.3 e at most, in perchlorates, where our DFT code's match a calculation with all the electrons."}, "notes": ["A Bader charge is not an oxidation state: in a salt it's usually smaller, and in an alloy it also counts how the atoms share the space.", "Our own script averages the atoms' charges, and gives any maximum of the density on a bond between two like atoms of a non-metal or metalloid to those atoms.", "The remaining notes are on the crystal's structure and ground state.", "r²SCAN puts Cu's and Ag's filled d levels too high, so such a compound's gap is typically 0.6 to 1.1 eV too narrow, and can close."], "values": {"mean_charges_e": {"Ag": 0.35, "Ga": 1.06, "B": 0.85, "Se": -0.65}, "mean_basin_volumes_Å3": {"Ag": 22.4, "Ga": 14.7, "B": 6.9, "Se": 27.3}}, "structure": {"cell": {"a": 5.883, "c": 10.154}, "sites": [["Ag", "2a", 0, 0, 0], ["Ag", "2c", 0, 0.5, 0.25], ["Ga", "2b", 0, 0, 0.5], ["B", "2d", 0, 0.5, 0.75], ["Se", "8g", 0.1935, 0.2786, 0.6366]], "relaxed_in": "r²SCAN", "starting_structure": "a calculated one from the Alexandria database"}, "ground_state": {"method": "r²SCAN", "program": "our DFT code", "energy_above_hull_meV_per_atom": 29, "magnetic_order": "none"}, "run_times": {"this_property": ["Our DFT code, r²SCAN single point with Bader charges (8 atoms, 245 k-points): 17 s on 4 vCPUs (AMD EPYC)."]}}